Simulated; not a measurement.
{"formula": "Ca2Ge2Si", "space_group": "C2/m", "property": "relaxed structure and formation energy", "method": {"name": "r²SCAN", "program": "dft", "known_error": "On alloys and other crystals with few anions or none in our tests, it missed measured formation enthalpies by 0.05 eV per atom and volumes by 1.5% on average. Its competing phases and elements may have used any of our builds. Put on one zero, their energies agreed within 0.13 meV per atom in nine of ten, but about one magnetic run in fifty ended in another state."}, "notes": ["The hull is built from a list of measured and predicted phases of these elements, in the same method. Most of those were relaxed by a learned potential and then loosely by DFT, which in a few left the potential's cell as it was.", "The states at the Fermi level are averaged over about 0.1 eV.", "A label such as Ca1 counts that element's sites, in the structure's order.", "The formation energy is relative to fcc Ca, diamond Ge and diamond Si."], "values": {"formation_energy_eV_per_atom": -0.535, "energy_above_hull_meV_per_atom": 70, "cohesive_energy_eV_per_atom": 3.85, "band_gap_eV": 0.0, "states_at_fermi_level_per_eV_per_atom": 0.22, "unenhanced_sommerfeld_coefficient_mJ_per_K2_per_mol_of_atoms": 0.51, "density_g_per_cm3": 3.67, "volume_Å3_per_atom": 22.91, "magnetic_order": "none", "dimensions_of_bonding": 3, "is_polar": false, "nearest_neighbours_Å": {"Ge–Si": 2.45, "Ge–Ge": 2.46, "Ca–Ge": 2.92, "Ca–Si": 2.96}, "neighbours": {"Ca1": "2 Si at 2.96 Å, 6 Ge at 3.02 to 3.36 Å and 3 Ca (1 at 3.63 and 2 at 3.72 Å)", "Ca2": "5 Ge (1 at 2.92, 2 at 3.07 and 2 at 3.14 Å) and 4 Si (1 at 3.05, 1 at 3.41 and 2 at 3.47 Å) [2 more Ge at 3.76 Å]", "Ge1": "1 Ge at 2.46 Å, 2 Si at 2.52 Å and 4 Ca (1 at 2.92, 2 at 3.07 and 1 at 3.26 Å) [2 more Ca at 3.76 Å]", "Ge2": "1 Si at 2.45 Å, 1 Ge at 2.63 Å (Si–Ge–Ge 99°) and 7 Ca at 3.02 to 3.36 Å", "Si": "3 Ge (1 at 2.45 and 2 at 2.52 Å) and 6 Ca at 2.96 to 3.47 Å"}, "lowest_mixture_of_other_formulas": [{"formula": "CaGe", "space_group": "Cmcm", "share_of_atoms": 0.8, "formation_energy_eV_per_atom": -0.757, "structure_is_from": "the Materials Project"}, {"formula": "Si", "share_of_atoms": 0.2}], "energy_above_that_mixture_meV_per_atom": 70}, "structure": {"cell": {"a": 11.423, "b": 4.319, "c": 10.253, "beta": 115.07}, "sites": [["Ca", "4i", 0.1053, 0, 0.4079], ["Ca", "4i", 0.2776, 0, 0.8401], ["Ge", "4i", 0.0723, 0, 0.9386], ["Ge", "4i", 0.3898, 0, 0.3839], ["Si", "4i", 0.4732, 0, 0.2002]], "relaxed_in": "r²SCAN", "before_relaxation": {"source": "a calculated one from the Alexandria database", "space_group": "C2/m", "cell": {"a": 11.06, "b": 4.579, "c": 10.251, "beta": 115.56}, "sites": [["Ca", "4i", 0.1025, 0, 0.4089], ["Ca", "4i", 0.2874, 0, 0.8465], ["Ge", "4i", 0.0536, 0, 0.9171], ["Ge", "4i", 0.3815, 0, 0.3841], ["Si", "4i", 0.4527, 0, 0.1887]]}}, "notes_on_the_results": {"notes": ["DFT reaches this structure both by itself and after a learned potential has taken the relaxation's first steps. No distortion of lower symmetry was looked for, except any that an order of spins or orbitals brings, so the crystal may be unstable against one.", "Another structure of this formula, one built by analogy with a form of Ca₂SnGe₂, in space group P4/mbm, lies 86 meV per atom above the crystal.", "No moments survive from a start with parallel spins.", "It has no gap, as the valence and conduction bands overlap, by at least 0.54 eV."]}, "run_times": {"relaxation_and_ground_state": ["The learned potential PET-MAD, first guess at the structure, which DFT may not use (10 atoms): 19 s on 4 vCPUs (AMD EPYC).", "r²SCAN single point, 3 runs (10 atoms): from 9 s (144 k-points, light settings) to 12 s (50 k-points, spin-polarised) on 4 vCPUs (AMD EPYC), summing to 33 s.", "r²SCAN single point, 2 runs (10 atoms): 9 s (144 k-points, spin-polarised, light settings) and 12 s (480 k-points) on 16 vCPUs (AMD EPYC).", "r²SCAN relaxation, 4 runs (10 atoms): from 8 s (72 k-points, 5 steps) to 30 s (480 k-points, 7 steps) on 16 vCPUs (AMD EPYC), summing to 72 s.", "r²SCAN single point with band energies, 3 runs (10 atoms, 240 k-points): from 9 s (bands at 40 k-points) to 18 s (bands at 283 k-points) on 16 vCPUs (AMD EPYC), summing to 37 s.", "Together these used 38 vCPU-minutes."]}}